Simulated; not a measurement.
{"formula": "BaAg2SiTeS3", "space_group": "P1", "property": "relaxed structure and formation energy", "method": {"name": "r²SCAN+rVV10", "program": "dft"}, "notes": ["A learned potential took the relaxation's first steps, and DFT finished it. No distortion of lower symmetry was looked for, except any that an order of spins or orbitals brings, so the crystal may be unstable against one.", "The values with spin–orbit coupling rest on a further run, with no atom moved. All the others leave it out.", "The hull is built from a list of measured and predicted phases of these elements, in the same method. Most of those were relaxed by a learned potential and then loosely by DFT, which in a few left the potential's cell as it was.", "In our tests the cohesive energies of 22 transition metals missed by 0.4 eV per atom on average, and a compound carries its elements' errors in proportion.", "A label such as Ag1 counts that element's sites, in the structure's order.", "The formation energy is relative to fcc Ag, bcc Ba, diamond Si, trigonal Te and orthorhombic S₈.", "Our list of phases has no other structure of this formula, so none was compared.", "r²SCAN+rVV10 puts Cu's and Ag's filled d levels too high, so such a compound's gap is typically 0.6 to 1.1 eV too narrow, and can close."], "structure": {"cell": {"a": 6.294, "b": 6.235, "c": 6.423, "alpha": 113.77, "beta": 112.93, "gamma": 98.47}, "sites": [["Ag", "1a", 0, 0, 0], ["Ag", "1a", 0.3609, 0.412, 0.0273], ["Ba", "1a", 0.6684, 0.2293, 0.5487], ["Si", "1a", 0.117, 0.6631, 0.4705], ["Te", "1a", 0.4924, 0.0067, 0.8946], ["S", "1a", 0.1164, 0.6664, 0.1397], ["S", "1a", 0.1537, 0.3329, 0.4772], ["S", "1a", 0.8033, 0.7265, 0.4958]], "relaxed_in": "r²SCAN+rVV10", "before_relaxation": {"source": "a calculated one from the Open Quantum Materials Database", "space_group": "P1", "cell": {"a": 6.375, "b": 6.4, "c": 6.542, "alpha": 115.08, "beta": 112.47, "gamma": 98}, "sites": [["Ag", "1a", 0, 0, 0], ["Ag", "1a", 0.3671, 0.4195, 0.037], ["Ba", "1a", 0.6845, 0.2289, 0.5424], ["Si", "1a", 0.1267, 0.6684, 0.4675], ["Te", "1a", 0.4983, 0.0208, 0.8857], ["S", "1a", 0.1211, 0.671, 0.1382], ["S", "1a", 0.1698, 0.3454, 0.472], ["S", "1a", 0.8154, 0.7265, 0.5011]]}}, "values": {"formation_energy_eV_per_atom": -0.935, "energy_above_hull_meV_per_atom": 85, "cohesive_energy_eV_per_atom": 4.07, "band_gap_eV": 1.23, "gap_is_direct": true, "least_direct_gap_eV": 1.23, "density_g_per_cm3": 5.07, "volume_Å3_per_atom": 24.77, "magnetic_order": "none", "formation_energy_with_spin_orbit_eV_per_atom": -0.932, "band_gap_with_spin_orbit_eV": 1.22, "least_direct_gap_with_spin_orbit_eV": 1.22, "dimensions_of_bonding": 3, "is_polar": true, "nearest_neighbours_Å": {"Si–S": 2.12, "Ag–S": 2.46, "Si–Te": 2.53, "Ba–S": 3.27}, "neighbours": {"Ag1": "3 S (1 at 2.57, 1 at 2.59 and 1 at 2.67 Å), 2 Te at 3.01 and 3.42 Å and 1 Ag at 3.07 Å", "Ag2": "3 S (1 at 2.46, 1 at 2.79 and 1 at 3.04 Å), 1 Te at 2.69 Å and 1 Ag at 3.07 Å [AgS₃Te, with angles of 92 to 158°]", "Ba": "6 S at 3.27 to 3.63 Å and 2 Te at 3.47 Å [BaS₆Te₂ triangular dodecahedron]", "Si": "3 S (2 at 2.12 and 1 at 2.13 Å) and 1 Te at 2.53 Å [SiS₃Te tetrahedron, angles 103 to 113°]", "Te": "1 Si at 2.53 Å, 3 Ag (1 at 2.69, 1 at 3.01 and 1 at 3.42 Å) and 2 Ba at 3.47 Å", "S1 and S3": "1 Si at 2.12 to 2.13 Å, 2 Ag at 2.46 to 2.79 Å and 2 Ba at 3.28 to 3.63 Å", "S2": "1 Si at 2.12 Å, 2 Ag at 2.57 and 3.04 Å and 2 Ba at 3.27 and 3.29 Å"}, "shortest_distances_of_other_pairs_Å": {"Ag–Si": 3.63, "Ag–Ba": 3.78, "Ba–Si": 3.94}, "lowest_mixture_of_other_formulas": [{"formula": "Ag2Te", "space_group": "P2_1/c", "share_of_atoms": 0.375, "formation_energy_eV_per_atom": -0.081, "structure_is_from": "the Materials Project"}, {"formula": "BaSi2S5", "space_group": "Fd-3m", "share_of_atoms": 0.333, "formation_energy_eV_per_atom": -1.289, "structure_is_by_analogy": true}, {"formula": "Ba2SiS4", "space_group": "P2_1/m", "share_of_atoms": 0.292, "formation_energy_eV_per_atom": -1.919, "structure_is_by_analogy": true}], "energy_above_that_mixture_meV_per_atom": 85}, "notes_on_the_results": {"notes": ["Through its 2 Te and 3 S, Ag1 shares a face with 1 Ba, edges with 3 Ba and 1 Si, and corners with 7 Ag (Ag–Te/S–Ag 59 to 157°), 1 Ba and 3 Si. Through its 1 Te and 3 S, Ag2 shares edges with 4 Ba, and corners with 5 Ag (Ag–Te/S–Ag 59 to 145°) and 4 Si. Through its 2 Te and 6 S, Ba shares a face with 1 Ag, edges with 7 Ag and 2 Si, and corners with 1 Ag, 8 Ba and 4 Si. Through its 1 Te and 3 S, Si shares edges with 1 Ag and 2 Ba, and corners with 7 Ag and 4 Ba.", "No moments survive from a start with parallel spins.", "The band gap is direct, at the zone-boundary point k = (0.5, 0.5, −0.5). Here k is in the reciprocal axes of the conventional cell."], "on_the_method": {"known_error": "On compounds with a large volume per atom in our tests, it missed measured formation enthalpies by 0.06 eV per atom and volumes by 1.7% on average. Its competing phases and elements may have used any of our builds. Put on one zero, their energies agreed within 0.13 meV per atom in nine of ten, but about one magnetic run in fifty ended in another state."}}, "run_times": {"relaxation_and_ground_state": ["The learned potential PET-MAD, first guess at the structure, which DFT may not use (8 atoms): 15 s on 4 vCPUs (AMD EPYC).", "r²SCAN+rVV10 single point, 2 runs (8 atoms): 12 s (4×4×4 k-mesh, spin-polarised) and 12 s (6×6×6 k-mesh) on 16 vCPUs (AMD EPYC).", "r²SCAN+rVV10 single point (8 atoms, 36 k-points): 9 s on 4 vCPUs (AMD EPYC).", "r²SCAN+rVV10 relaxation (8 atoms, 4×4×4 k-mesh, 8 steps): 17 s on 16 vCPUs (AMD EPYC).", "r²SCAN+rVV10 single point with band energies (8 atoms, 4×4×4 k-mesh, bands at 196 k-points): 17 s on 16 vCPUs (AMD EPYC).", "r²SCAN+rVV10 single point with band energies (8 atoms, 4×4×4 k-mesh, bands at 30 k-points): 19 s on 4 vCPUs (AMD EPYC).", "r²SCAN+rVV10+SOC single point with band energies (8 atoms, 36 k-points, bands at 13 k-points): 13 s on 16 vCPUs (AMD EPYC).", "Together these used 22 vCPU-minutes."]}}